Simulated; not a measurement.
{"formula": "C8H3BrO4Zn", "space_group": "P2_1/c", "property": "electric field gradients and quadrupole couplings", "method": {"name": "r²SCAN+rVV10", "program": "dft", "known_error": "In our tests on 74 crystals, 83 quadrupole couplings of various elements lay typically 10% from the measured ones, and within 25% four times in five, though small ones can be far off."}, "notes": ["The gradients are for atoms at rest. Vzz is the tensor's principal value of largest size. A coupling is the size of eQVzz/h, for the isotope's tabulated quadrupole moment Q (Stone, IAEA, INDC(NDS)-0833, 2021). A site's number counts its element's sites in the structure's order.", "Our tests had no ²H. Where water or a CH₃, NH₃ or NH₄ group turns, a measured coupling is an average, and can be far smaller.", "The remaining notes are on the crystal's structure and ground state.", "The gap in r²SCAN+rVV10 is typically 20 to 30% too narrow, by our tests."], "caution": "Some of these results are doubtful; see the notes after them.", "structure": {"cell": {"a": 4.65, "b": 15.316, "c": 11.474, "beta": 96.25}, "sites": [["Zn", "4e", 0.2085, 0.1003, 0.0133], ["H", "4e", 0.073, 0.692, 0.7732], ["H", "4e", 0.124, 0.0481, 0.4866], ["H", "4e", 0.3186, 0.5171, 0.1791], ["C", "4e", 0.2186, 0.542, 0.6776], ["C", "4e", 0.2533, 0.6613, 0.8248], ["C", "4e", 0.258, 0.7105, 0.4553], ["C", "4e", 0.2937, 0.08, 0.5427], ["C", "4e", 0.36, 0.5829, 0.7864], ["C", "4e", 0.3737, 0.702, 0.9273], ["C", "4e", 0.405, 0.1578, 0.5044], ["C", "4e", 0.4052, 0.0434, 0.6483], ["O", "4e", 0.0065, 0.1972, 0.0794], ["O", "4e", 0.03, 0.0695, 0.8608], ["O", "4e", 0.3536, 0.0189, 0.1332], ["O", "4e", 0.4164, 0.6539, 0.5095], ["Br", "4e", 0.2626, 0.1929, 0.3506]], "relaxed_in": "r²SCAN+rVV10", "starting_structure": "a measured one from the Crystallography Open Database"}, "values": {"sites": {"Zn": {"Vzz_1e21_V_per_m2": 3.59, "asymmetry": 0.61, "isotope": "67Zn", "quadrupole_coupling_size_MHz": 10.6, "highest_NQR_line_MHz": 2.99}, "H1": {"Vzz_1e21_V_per_m2": 2.88, "asymmetry": 0.04, "isotope": "2H", "quadrupole_coupling_size_MHz": 0.199, "highest_NQR_line_MHz": 0.151}, "H2": {"Vzz_1e21_V_per_m2": 2.95, "asymmetry": 0.09, "isotope": "2H", "quadrupole_coupling_size_MHz": 0.204, "highest_NQR_line_MHz": 0.157}, "H3": {"Vzz_1e21_V_per_m2": 2.84, "asymmetry": 0.04, "isotope": "2H", "quadrupole_coupling_size_MHz": 0.196, "highest_NQR_line_MHz": 0.149}, "C1": {"Vzz_1e21_V_per_m2": 3.77, "asymmetry": 0.54}, "C2": {"Vzz_1e21_V_per_m2": 3.71, "asymmetry": 0.18}, "C3": {"Vzz_1e21_V_per_m2": 3.71, "asymmetry": 0.38}, "C4": {"Vzz_1e21_V_per_m2": 2.35, "asymmetry": 0.3}, "C5": {"Vzz_1e21_V_per_m2": 2.1, "asymmetry": 0.58}, "C6": {"Vzz_1e21_V_per_m2": 1.67, "asymmetry": 0.55}, "C7": {"Vzz_1e21_V_per_m2": -3.44, "asymmetry": 0.32}, "C8": {"Vzz_1e21_V_per_m2": 3.6, "asymmetry": 0.02}, "O1": {"Vzz_1e21_V_per_m2": -11.1, "asymmetry": 0.88, "isotope": "17O", "quadrupole_coupling_size_MHz": 6.87, "highest_NQR_line_MHz": 1.85}, "O2": {"Vzz_1e21_V_per_m2": -12.7, "asymmetry": 0.88, "isotope": "17O", "quadrupole_coupling_size_MHz": 7.84, "highest_NQR_line_MHz": 2.11}, "O3": {"Vzz_1e21_V_per_m2": -10.9, "asymmetry": 0.97, "isotope": "17O", "quadrupole_coupling_size_MHz": 6.78, "highest_NQR_line_MHz": 1.8}, "O4": {"Vzz_1e21_V_per_m2": -13.7, "asymmetry": 0.68, "isotope": "17O", "quadrupole_coupling_size_MHz": 8.45, "highest_NQR_line_MHz": 2.36}, "Br": {"Vzz_1e21_V_per_m2": 76.3, "asymmetry": 0.17, "Vzz_axis": "towards a neighbouring C", "isotope": "79Br", "quadrupole_coupling_size_MHz": 570, "highest_NQR_line_MHz": 286}}}, "ground_state": {"method": "r²SCAN+rVV10", "program": "dft", "energy_above_hull_meV_per_atom": 231, "magnetic_order": "none"}, "notes_on_the_results": {"notes": ["By Löwdin's projections, Br's p orbital along the axis of Vzz holds 1.18 electrons, and the two across it 1.94 each on average. These counts move charge from anions to cations, so they compare only between sites with like neighbours, and to about 0.03 electron. In our tests such counts followed large changes of a gradient, but not always those of about 10%.", "Where the asymmetry is near 1, Vzz's sign and axis say little.", "The remaining notes are on the crystal's structure and ground state.", "Its volume ends 6% smaller than in the measured structure from which it began."]}, "run_times": {"this_property": ["r²SCAN+rVV10 single point with electric field gradients (68 atoms, 56 k-points): 36 s on 16 vCPUs (AMD EPYC).", "r²SCAN+rVV10 single point (68 atoms, 56 k-points): 70 s on 16 vCPUs (AMD EPYC).", "Together these used 28 vCPU-minutes."]}}